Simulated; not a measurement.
{"title": "the dangling bond of (*Ge)₂(*SiH)Ge• taking I from CF₃I, on Si₀.₅Ge₀.₅(100)-(2×1), with one H on each dimer atom", "sort": "a dangling bond's halogenation", "process": "chemical etching, by neutral molecules or atoms in a vacuum, with no ions, light or solvent", "equation": "(*Ge)₂(*SiH)Ge• + CF₃I(g) → (*Ge)₂(*SiH)GeI + CF₃(g)", "notation": "A star marks an atom that is bound to the rest of the solid, a dot a dangling bond, and (g) one molecule or atom in the gas.", "surface": "Si₀.₅Ge₀.₅(100)-(2×1), with one H on each dimer atom. On the reacting Ge atom, H was taken off, which leaves a dangling bond.", "molecules": ["CF₃I, trifluoroiodomethane"], "series": [{"series": "A dangling bond takes a halogen from a molecule (the surface: Si₀.₅Ge₀.₅(100)-(2×1), with one H on each dimer atom; the site: 1; the atom's end groups: none; the atom's bonds to the solid: 3)", "what_changes": "the etchant", "here": "CF₃I"}, {"series": "A dangling bond takes a halogen from a molecule (the etchant: CF₃I; the atom's end groups: none; the atom's bonds to the solid: 3)", "what_changes": "the surface and its site", "here": "Si₀.₅Ge₀.₅(100)-(2×1), with one H on each dimer atom; site 1; (*Ge)₂(*SiH)Ge"}], "method": {"slab": "The slab was cut from the bulk crystal, with 7 atomic layers and an H-capped back. The lowest 2 layers and their H are held. For this record DFT relaxed all but the 32 held atoms of the slab's 79 (Ge₂₈Si₂₈H₂₃), in a periodic cell of 11.07 by 11.07 Å at 90° (1.22 nm²) that is 30 Å high. The cell's sides and the held atoms' places were set beforehand, with our DFT code, another plane-wave PAW code.", "dft": "Plane-wave PAW DFT in VASP 6.6.1, with a cutoff of 500 eV, a 2×2 mesh of k-points shifted from Γ by 0.5 and 0.5 of a step, Gaussian smearing of 0.01 eV and a dipole correction. Each gas is one molecule in a box, at the same cutoff. The PAW datasets are VASP's C_GW_new, F_GW_new, Ge_GW, Ge_d, H_GW, I and Si, whose projectors are applied in real space on slabs. Of an element's two, the one with the d shell as valence is for its atoms in the bonds that the search named, those that leave, those bound to N, O or F before the step, and a gas's. Structures were converged on r²SCAN+rVV10's own forces, to 0.03 eV/Å unless a doubt says otherwise, by our optimiser, in which a learned potential only chooses the next point. Each energy is then a single point from a fresh start, with its total moment held at a whole number. Where a closed shell on a slab had orbitals that polarise easily, or a narrow gap, a start with opposed moments was tried too, and a triplet if that won, if the gap was narrow or, in r²SCAN+rVV10, if one atom had filled and empty levels close together. A molecule with a small gap was tried at other total moments. Other methods began from r²SCAN+rVV10's moments, and on a slab kept an open shell's total. The lowest state is given, and that search can miss a lower one. The values in HSE06-D3(BJ), rev-vdW-DF2 and RPBE are such single points on r²SCAN+rVV10's structures, and not those methods' own minima or saddles. RPBE has no dispersion term, so can put a state that dispersion binds, as it does a large adsorbed molecule, far too high. Short launches in RPBE start each run, seed its spins, and print the charges of r²SCAN+rVV10's orbitals, which they then hold still. Their energies and forces, of which VASP can warn, aren't used. HSE06's exact exchange is on VASP's coarser grid (PRECFOCK = Fast), which by an estimate puts about 1% of such cases off by 0.02 to 0.05 eV, or over 10% of a small value.", "search": "Paths were searched with the potential PET-MAD (PET-MAD-S 1.6, learned from r²SCAN without spin), with D3(BJ) added. From 1 choice of reacting atoms it relaxed 80 poses with the bonds half made, tried to climb from 16 of them to saddles, and drove the bonds from 10 other starts, and found 9 paths, repeats included. One of the lowest paths was then tried in DFT. A lower path, or another reaction altogether, may exist. Any barrier between the gas and the path's start wasn't searched for in DFT. Beside those counts, a second search from 40 new starts, with another learned potential, offered DFT two further paths. The path that is given came from it. The lowest product was also sought by a second search, from new starts.", "clusters": "A value “on a cluster” is the slab's in HSE06-D3(BJ), plus the named method's less HSE06-D3(BJ)'s on CH9F3Ge3ISi, which is cut from each structure around the reacting atoms, with H on its 8 cut bonds. A gas is its own cluster. Those runs are PySCF's, all-electron and scalar-relativistic (X2C), with density fitting and no counterpoise correction. The functionals are in x2c-TZVPPall with added diffuse functions, and the VV10 and rVV10 terms are evaluated on densities that were converged without them. Whatever the cluster leaves out, such as most of a molecule's binding by dispersion, stays the hybrid's. As a test of the cut, the change from r²SCAN+rVV10 to HSE06-D3(BJ) in the reaction energy differs by 0.05 eV between cluster and slab, or 13% of that value. In six steps of deposition, ωB97M-V's values on a cluster lay a mean 0.07 eV (6%) from its values on the whole slab in our DFT code, mostly binding more, and 0.19 eV (25%) for one adsorption.", "zero_point_terms": "They are harmonic, from the vibrations of 10 atoms at and around the reacting bonds, with all the others held. DFT's are from central differences of 0.03 Å, which soften the turning of an X–H, so that a free H₂'s or HF's reads up to about 200i cm⁻¹. "}, "known_errors": ["For five abstractions of H from silanes and germane by H or Br atoms in the gas, whose measured activation energies are 0.03 to 0.22 eV, r²SCAN+rVV10 and HSE06-D3(BJ) gave no barrier, and CCSD(T) on r²SCAN+rVV10's paths was 67% too low, so all missed our mark. These checks, and any counts of repeated searches, are from calculations in our DFT code, another code. The quickest 26 of 28 steps that were searched afresh in both codes had the same sort of outcome, though in one a search found only a part of the path. Their r²SCAN+rVV10 barriers and other energies differed by a mean 0.018 eV (under 2%), and by at most 0.05 eV but for two reaction energies (0.13 and 0.28 eV), whose searches probably found different products. The other 2 weren't compared.", "In a random 44 steps with a whole barrier, a harder search from another seed moved that by a mean 0.04 eV (3%), and lowered no highest saddle by over 0.05 eV, but in two it found only a barrier 0.3 or 0.5 eV (5 or 48%) higher. Of eight with a partial or stray path, it lowered one by 1.05 eV (75% of those barriers' mean). Of 11 with no barrier, it gave a saddle in one. ", "Energies are electronic ones, extrapolated to no smearing, with no zero-point, thermal or entropy terms and no spin–orbit coupling. They hold for this slab and coverage, and the slab's size wasn't varied for this case."], "doubts": ["Semilocal DFT spreads an unpaired electron too widely, which usually lowers a radical's barriers, and can remove them.", "The alloy is one random arrangement, with each layer half Ge and every dimer Si–Ge, whereas Ge gathers at a real face."], "reacting_bonds": {"mechanism_searched": "The reacting Ge atom takes I from the molecule, whose rest leaves as a radical.", "site_and_mechanism": "directly", "bonds_to_form": ["Ge52–I84"], "bonds_to_break": ["I84–C80"]}, "outcome": "No barrier was found along this path. DFT followed it downhill to the reacted state. It starts 0.16 eV below the reactants apart, with the gas's nearest atom 3.7 Å from one of the surface's. The gas can also stay whole, as the adsorbed complex, and the barrier from that is unknown. The step's largest rise is from the path's end to the products apart.", "values": [{"quantity": "barrier from the path's start to its end", "definition": "No saddle was found, in r²SCAN+rVV10. The other methods didn't test that.", "eV": {"r²SCAN+rVV10": 0.0}}, {"quantity": "largest rise", "definition": "Each method's own largest rise from one state to a later one, between the reactants and the products, among the states that it calculated. In r²SCAN+rVV10 it's from the path's end to the products apart.", "eV": {"r²SCAN+rVV10": 0.14, "HSE06-D3(BJ)": 0.12, "rev-vdW-DF2": 0.15, "RPBE": 0.0, "ωB97M-V on a cluster": 0.11}, "agreement": "The slab's 3 methods with dispersion span 0.03 eV, or 21% of r²SCAN+rVV10's value.", "zero_point_term_to_add_eV": {"r²SCAN+rVV10": 0.0}}, {"quantity": "adsorption energy", "definition": "The energy of the adsorbed complex less that of the reactants apart. It's negative where the gas binds, before it reacts. Only places near the reacting sites were searched.", "eV": {"r²SCAN+rVV10": -0.34, "HSE06-D3(BJ)": -0.41, "rev-vdW-DF2": -0.33, "RPBE": 0.27, "ωB97M-V on a cluster": -0.39}, "agreement": "The slab's 3 methods with dispersion agree on the sign, and span 0.08 eV, or 24% of r²SCAN+rVV10's value. RPBE, without dispersion, has the opposite sign to r²SCAN+rVV10.", "zero_point_term_to_add_eV": {"r²SCAN+rVV10": 0.01}}, {"quantity": "reaction energy", "definition": "The energy of the products apart less that of the reactants apart. It's negative where the step releases energy. The surface after was relaxed from this path's end, and may not be in its lowest form.", "eV": {"r²SCAN+rVV10": -0.43, "HSE06-D3(BJ)": -0.56, "rev-vdW-DF2": -0.27, "RPBE": -0.16, "ωB97M-V on a cluster": -0.37}, "agreement": "The slab's 3 methods with dispersion agree on the sign, and span 0.29 eV, or 67% of r²SCAN+rVV10's value. RPBE, without dispersion, has the same sign as r²SCAN+rVV10.", "zero_point_term_to_add_eV": {"r²SCAN+rVV10": -0.03}}, {"quantity": "reaction energy before anything leaves", "definition": "The energy of the path's end less that of the reactants apart.", "eV": {"r²SCAN+rVV10": -0.57, "HSE06-D3(BJ)": -0.68, "rev-vdW-DF2": -0.42, "RPBE": -0.14, "ωB97M-V on a cluster": -0.48}, "agreement": "The slab's 3 methods with dispersion agree on the sign, and span 0.26 eV, or 46% of r²SCAN+rVV10's value. RPBE, without dispersion, has the same sign as r²SCAN+rVV10.", "zero_point_term_to_add_eV": {"r²SCAN+rVV10": -0.03}}, {"quantity": "desorption energy of what leaves", "definition": "The energy of the products apart less that of the path's end. It includes the surface's relaxation afterwards, and no barrier to it was searched for.", "eV": {"r²SCAN+rVV10": 0.14, "HSE06-D3(BJ)": 0.12, "rev-vdW-DF2": 0.15, "RPBE": -0.02, "ωB97M-V on a cluster": 0.11}, "agreement": "The slab's 3 methods with dispersion agree on the sign, and span 0.03 eV, or 21% of r²SCAN+rVV10's value.", "zero_point_term_to_add_eV": {"r²SCAN+rVV10": 0.0}}], "notes": ["A separate search over sites and conformers found no product of this equation alone that lies more than 0.05 eV below this path's."], "states": {"about": "All of these are r²SCAN+rVV10's, unless a key names another method. An atom's number is its place in the cell, and a bonded neighbour is any atom within about 1.3 times the sum of the covalent radii, which at a saddle can be a mere contact. Energies count from the surface before the step, with any arriving gas far away. Stiff vibrations are the harmonic ones above 1300 cm⁻¹, of the atoms around the reacting bonds alone. An atom's moment is that within its Voronoi cell. A slab's gap and edges are those of the whole thin slab at its k-points, surface states and underside included, so they aren't the material's own. Those points omit Γ, so they can overstate even the slab's gap, and serve only to compare states. Where a molecule has no bound empty level, its LUMO is a state of its box. The dipole is the whole cell's, and is positive where its positive end is on top. Bader's charges are left out where their basins were doubtful, and on a slab with covalent bonds between like atoms, where their signs can mislead. Hirshfeld's are on another scale, and are usually several times smaller. ", "in_order": [{"state": "the surface before the step", "is": "a minimum", "stiff_vibrations_per_cm": [2156], "bonded_neighbours_Å": {"Ge52": "Ge44 2.45, Ge45 2.46, Si49 2.46"}, "hirshfeld_charges_e": {"Ge52": 0.01}, "moments_muB": {"cell": 1.0, "Ge52": 0.59}, "gap_eV": {"r²SCAN+rVV10": 0.89, "HSE06-D3(BJ)": 1.23}, "band_edges_from_the_vacuum_eV": {"r²SCAN+rVV10": {"highest_filled": -5.0, "lowest_empty": -4.11}, "HSE06-D3(BJ)": {"highest_filled": -5.16, "lowest_empty": -3.93}}, "dipole_e_Å": -0.01}, {"state": "the arriving gas", "is": "a molecule of CIF₃", "lengths_Å": {"I84–C80": 2.16}, "bonded_neighbours_Å": {"C80": "F82 1.33, F83 1.33, F81 1.33, I84 2.16", "I84": "C80 2.16"}, "hirshfeld_charges_e": {"C80": 0.25, "I84": 0.01}, "homo_lumo_gap_eV": {"r²SCAN+rVV10": 4.69, "HSE06-D3(BJ)": 5.58}}, {"state": "the adsorbed complex", "is": "a minimum off the path, the lowest that was found with the gas whole, which may lie at another site", "energy_eV": -0.34, "lengths_Å": {"I84–C80": 2.16, "I84–Ge52": 3.75, "F81–Ge52": 3.43}, "stiff_vibrations_per_cm": [2158], "bonded_neighbours_Å": {"Ge52": "Ge44 2.45, Ge45 2.46, Si49 2.46", "C80": "F83 1.33, F82 1.33, F81 1.33, I84 2.16", "F81": "C80 1.33", "I84": "C80 2.16"}, "hirshfeld_charges_e": {"Ge52": 0.0, "C80": 0.26, "F81": -0.06, "I84": 0.09}, "moments_muB": {"cell": 1.0, "Ge52": 0.54}, "gap_eV": {"r²SCAN+rVV10": 0.85, "HSE06-D3(BJ)": 1.2}, "dipole_e_Å": 0.01}, {"state": "the path's start", "is": "no minimum, but the point from which DFT's free relaxation began, as the potential's search placed it", "energy_eV": -0.16, "lengths_Å": {"Ge52–I84": 4.52, "I84–C80": 2.16}}, {"state": "the path's end", "is": "a minimum", "energy_eV": -0.57, "lengths_Å": {"Ge52–I84": 2.57, "I84–C80": 3.52}, "stiff_vibrations_per_cm": [2168], "bonded_neighbours_Å": {"Ge52": "Ge44 2.44, Ge45 2.45, Si49 2.46, I84 2.57", "C80": "F81 1.32, F83 1.32, F82 1.32", "I84": "Ge52 2.57"}, "hirshfeld_charges_e": {"Ge52": 0.06, "C80": 0.25, "I84": -0.1}, "moments_muB": {"cell": 1.0, "C80": 0.71}, "gap_eV": {"r²SCAN+rVV10": 1.66, "HSE06-D3(BJ)": 2.04}, "dipole_e_Å": -0.25}, {"state": "the surface after the step", "is": "a minimum", "lengths_Å": {"Ge52–I84": 2.56}, "stiff_vibrations_per_cm": [2168], "bonded_neighbours_Å": {"Ge52": "Ge44 2.44, Ge45 2.45, Si49 2.46, I84 2.56", "I84": "Ge52 2.56"}, "hirshfeld_charges_e": {"Ge52": 0.06, "I84": -0.1}, "gap_eV": {"r²SCAN+rVV10": 1.67, "HSE06-D3(BJ)": 2.06}, "band_edges_from_the_vacuum_eV": {"r²SCAN+rVV10": {"highest_filled": -5.35, "lowest_empty": -3.68}, "HSE06-D3(BJ)": {"highest_filled": -5.57, "lowest_empty": -3.51}}, "dipole_e_Å": -0.2}, {"state": "the leaving gas", "is": "a molecule of CF₃", "bonded_neighbours_Å": {"C80": "F83 1.32, F81 1.32, F82 1.32"}, "hirshfeld_charges_e": {"C80": 0.25}, "moments_muB": {"molecule": 1.0, "C80": 0.74}, "homo_lumo_gap_eV": {"r²SCAN+rVV10": 3.85, "HSE06-D3(BJ)": 4.78}}]}, "structures": {"about": "Positions in Å of the reacting groups and the atoms that hold them, with the vacuum along +z. The minima and saddles are r²SCAN+rVV10's. The slab is periodic in its plane, so two bonded atoms may be printed a cell apart.", "the path's start": "Ge44 6.84 1.43 13.95; Ge45 9.64 4.23 13.87; Si49 6.07 5.08 15.13; Ge52 7.79 3.32 15.19; C80 10.92 1.63 20.84; F81 10.31 2.15 21.91; F82 10.90 0.31 20.94; F83 12.19 2.04 20.84; I84 9.91 2.27 19.04", "the path's end": "Ge44 6.81 1.41 13.92; Ge45 9.66 4.25 13.85; Si49 6.05 5.09 15.13; Ge52 7.77 3.33 15.10; C80 9.93 -0.01 19.21; F81 9.37 0.06 20.40; F82 9.61 -1.13 18.59; F83 11.25 0.12 19.30; I84 8.47 2.68 17.48"}, "run_times": ["search for the step's paths with the learned potential PET-MAD and D3(BJ) (84 atoms): 1,632 s on 16 vCPUs (AMD EPYC).", "starts for a second search with the learned potential PET-MAD and D3(BJ) (84 atoms): 345 s on 8 vCPUs (AMD EPYC).", "searches for saddles and their ends with a learned potential, and not DFT (84 atoms): 39 s on one shared H100.", "single points on a second search's paths with the learned potential PET-MAD and D3(BJ) (84 atoms): 79 s on 4 vCPUs (Intel Xeon).", "search for the lowest product with the learned potential PET-MAD and D3(BJ) (84 atoms): 102 s on 16 vCPUs (AMD EPYC).", "first guesses at the step's saddles with the learned potential PET-MAD and D3(BJ) (84 atoms): 228 s on 16 vCPUs (AMD EPYC).", "relaxations with a learned potential, and not DFT (80 atoms): 14 s on one shared H100.", "checks of the proposed structures with the learned potential PET-MAD and D3(BJ) (84 atoms): 42 s on 8 vCPUs (AMD EPYC).", "single points of a molecule or a capped cluster in HSE06-D3(BJ), ωB97M-V, r²SCAN+rVV10, in a triple-zeta basis, in PySCF, 4 runs (4 to 14 atoms): 82 to 174 s each on 8 vCPUs (AMD EPYC, Intel Xeon).", "single points of a molecule or a capped cluster in HSE06-D3(BJ), ωB97M-V, r²SCAN+rVV10, in a triple-zeta basis, in PySCF, 2 runs (18 atoms): 488 to 611 s each on 16 vCPUs (AMD EPYC)."]}